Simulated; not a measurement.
{"formula": "La6RhO12", "space_group": "R-3", "property": "band gap", "method": {"name": "HSE06, without phonons or spin–orbit coupling", "program": "dft", "known_error": "In our one test on a magnet of a 4d or 5d metal HSE06's gap was about 2 eV wider than the measured one, and in 44 magnetic insulators of 3d metals it missed by 0.7 eV on average."}, "notes": ["Coordinates of k are in the reciprocal axes of the conventional cell.", "The remaining notes are on the crystal's structure and ground state.", "r²SCAN can choose the wrong magnetic order, or give one to a crystal that really has none."], "caution": "The crystal's structure or ground state is in some doubt; see the notes after the results.", "structure": {"cell": {"a": 10.286, "c": 9.934}, "sites": [["La", "18f", 0.0486, 0.2566, 0.6489], ["Rh", "3a", 0, 0, 0], ["O", "18f", 0.0381, 0.2281, 0.4052], ["O", "18f", 0.0428, 0.178, 0.894]], "relaxed_in": "r²SCAN", "starting_structure": "a calculated one from the Alexandria database"}, "values": {"band_gap_eV": 1.48, "gap_type": "direct", "valence_top_at": "zone-boundary point k = (0.5, 0.5, 0)", "conduction_bottom_at": "zone-boundary point k = (0.5, 0.5, 0)", "least_direct_gap_eV": 1.48}, "ground_state": {"method": "r²SCAN", "program": "dft", "energy_above_hull_meV_per_atom": 45, "band_gap_eV": 0.74, "magnetic_order": "ferromagnetic", "kind_of_order_is_decided_in_this_method": false}, "notes_on_the_results": {"notes": ["Both edges belong to the minority spin.", "The remaining notes are on the crystal's structure and ground state.", "The magnetic order is undecided, since the lowest states are too close to rank with confidence.", "The gap depends on the order: in r²SCAN and on the same k-points, another state, with opposed spins and no net moment, has a gap that is 0.06 eV wider.", "The ground state leaves out spin–orbit coupling, which is strong on Rh, and can change or remove the moments, and with them the order and any gap."]}, "run_times": {"this_property": ["HSE06 single point with band energies (19 atoms, 3×3×3 k-mesh, bands at 3 k-points, spin-polarised): 66 s on 16 vCPUs (AMD EPYC)."]}}